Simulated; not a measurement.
{"formula": "Li2PbMnF6", "space_group": "R3", "property": "band gap", "method": {"name": "HSE06, without phonons or spin–orbit coupling, but for the values that name the coupling", "program": "dft", "known_error": "In our tests on 44 magnetic insulators of 3d metals, HSE06 missed the measured gap, mostly an edge of absorption, by 0.7 eV on average, and was usually too wide."}, "notes": ["Whether the gap is direct is judged in the zone of the magnetic cell, which is twice as large as the crystal's primitive cell and folds its bands.", "Excitations within a partly filled d shell can absorb light far below this gap.", "That is with the moments along c, and is only an estimate, since a magnet's band edges may be other states in the two methods.", "The remaining notes are on the crystal's structure and ground state.", "r²SCAN+U can choose the wrong magnetic order, or give one to a crystal that really has none."], "caution": "The crystal's structure or ground state is in some doubt; see the notes after the results.", "values": {"band_gap_eV": 5.29, "gap_type": "indirect", "least_direct_gap_eV": 5.37, "band_gap_with_spin_orbit_eV": 4.97, "sizes_of_the_largest_moments_within_atomic_spheres_μB": {"Mn": 4.28}}, "structure": {"cell": {"a": 5.402, "c": 14.037}, "sites": [["Li", "3a", 0, 0, 0], ["Li", "3a", 0, 0, 0.4969], ["Pb", "3a", 0, 0, 0.2286], ["Mn", "3a", 0, 0, 0.7089], ["F", "9b", 0.0082, 0.3726, 0.7624], ["F", "9b", 0.0143, 0.5665, 0.2655]], "relaxed_in": "r²SCAN+U (U = 1.7 eV on Mn)", "starting_structure": "a calculated one from the Alexandria database"}, "ground_state": {"method": "r²SCAN+U", "program": "dft", "energy_above_hull_meV_per_atom": 43, "band_gap_eV": 4.29, "band_gap_with_spin_orbit_eV": 3.98, "magnetic_order": "antiferromagnetic", "kind_of_order_is_decided_in_this_method": false}, "notes_on_the_results": {"notes": ["The gap with spin–orbit coupling is HSE06's, less the 0.32 eV that the coupling takes from the gap in r²SCAN+U on this structure.", "The remaining notes are on the crystal's structure and ground state.", "The magnetic order is undecided, since the lowest states are too close to rank with confidence.", "The gap depends on the order: in r²SCAN+U and on the same k-points, another state, with a net moment of 5.0 μB per formula unit, has a gap that is 0.11 eV narrower."]}, "run_times": {"this_property": ["HSE06 single point with band energies (20 atoms, 24 k-points, bands at 5 k-points, spin-polarised): 60 s on 16 vCPUs (Intel Xeon)."]}}